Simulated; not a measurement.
{"formula": "Eu2MgH6", "space_group": "P-3m1", "property": "orbital make-up of the electronic states", "method": {"name": "r²SCAN, with Löwdin's projections of the states", "program": "our DFT code", "known_error": "In our tests on 61 crystals, our DFT code and VASP agreed within 0.05 eV on a centre and 1 point on a share nine times in ten, but another choice of orbitals often changes a share by 10 to 60% of itself, and typically moves a centre by 0.1 eV, or by 0.3 for an early metal's d and 0.7 for a metal's p."}, "notes": ["Our DFT code projects the states on free atoms' orbitals, made orthogonal by Löwdin's method, and our own script averages over energy, so counts and shares are approximate.", "A shell's centre is the mean energy of the middle 80% of its filled states, over all its element's atoms, and its marks are the means around their 10% and 90% points. Its count includes its share of the bonds, so a formally empty shell has one too.", "Energies are from the valence-band top, and states are counted down to −12 eV, or −17 for Eu 5d. A shell may have gaps between its marks, so its centre is a mean and needn't be a level. Weight in a distant band can pull a mark far out, and the centre too.", "The shares of the highest filled and the lowest empty state are means over any states that are degenerate with them. Those within 0.3 eV can differ, since a flatter band nearby can outweigh that state.", "The rest of the states lies in shells that aren't named, such as most elements' outer s, or in no orbital, as between the atoms. Most metals' empty p shells aren't projected on, so their neighbours' counts and shares take in part of that weight.", "The d shell of Eu is wide enough to take in part of the neighbours' states, so its weight in the filled states can be too high.", "These states are calculated without spin–orbit coupling, which would split Eu 4f.", "The remaining notes are on the crystal's structure and ground state.", "r²SCAN can make the volume of a compound of divalent Eu 5% too small.", "r²SCAN puts europium's filled 4f states too high, so the real gap may be much wider than r²SCAN's.", "r²SCAN can choose the wrong magnetic order, or give one to a crystal that really has none."], "structure": {"cell": {"a": 5.382, "c": 4.068}, "sites": [["Eu", "2d", "1/3", "2/3", 0.2612], ["Mg", "1a", 0, 0, 0], ["H", "6i", 0.1797, 0.8203, 0.7627]], "relaxed_in": "r²SCAN", "starting_structure": "a calculated one from the Materials Project"}, "values": {"filled_shells": {"Eu 5d": {"electrons_per_atom": 1.6, "centre_eV": -4.79, "lower_mark_eV": -6.4, "upper_mark_eV": -2.5}, "Eu 4f": {"electrons_per_atom": 6.9, "centre_eV": -0.44, "lower_mark_eV": -0.6, "upper_mark_eV": -0.3}, "H 1s": {"electrons_per_atom": 1.3, "centre_eV": -4.84, "lower_mark_eV": -6.8, "upper_mark_eV": -3.2}}, "shares_within_0.3_eV_of_the_valence_band_top_percent": {"Eu 4f": 90, "H 1s": 5, "Eu 5d": 4, "the rest": 1}, "shares_within_0.3_eV_of_the_conduction_band_bottom_percent": {"Eu 5d": 66, "Eu 4f": 13, "H 1s": 2, "the rest": 18}, "shares_of_the_highest_filled_state_percent": {"Eu 4f": 81, "H 1s": 16, "Eu 5d": 3, "the rest": 1}, "shares_of_the_lowest_empty_state_percent": {"Eu 5d": 59, "Eu 4f": 19, "H 1s": 1, "the rest": 20}, "other_spins_edge_below_the_valence_band_top_eV": 2.51, "other_spins_edge_above_the_conduction_band_bottom_eV": 0.35, "top_and_bottom_have_opposite_spins": false}, "ground_state": {"method": "r²SCAN", "program": "our DFT code", "energy_above_hull_meV_per_atom": 7, "magnetic_order": "ferromagnetic"}, "run_times": {"this_property": ["Our DFT code, r²SCAN single point with density of states (9 atoms, 7×7×7 k-mesh, 2,016-point k-mesh for the density of states, spin-polarised): 18 s on 16 vCPUs (AMD EPYC)."]}}